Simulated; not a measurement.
{"formula": "KAg2YCl6", "space_group": "R3", "property": "refractive index and optical absorption", "method": {"name": "r²SCAN+rVV10 by independent particles, moved to HSE06's gap, without excitons, local fields, phonons or spin–orbit coupling", "program": "dft", "known_error": "In our tests on 54 crystals with direct gaps over 1.2 eV, it missed the refractive index measured below the gap by 3% on average, while Abbe numbers were about a quarter too high, and absorption near the edge was often only half the measured."}, "notes": ["The onsets rest on HSE06's gap, which is too narrow in such halides, and leave out excitons, which lower a real edge and so take back part of that error. In our tests on five, that gap lay from 1.5 eV under the measured edge of absorption to 0.3 above it.", "The remaining notes are on the crystal's structure and ground state.", "r²SCAN+rVV10 puts Cu's and Ag's filled d levels too high, so such a compound's gap is typically 1 to 2 eV too narrow, and can close."], "values": {"refractive_index_at_long_wavelengths": 1.79, "electronic_permittivity": 3.2, "refractive_index_at_589_nm": 1.82, "birefringence_at_long_wavelengths": 0.002, "birefringence_at_589_nm": 0.002, "abbe_number": 34, "onset_of_direct_absorption_at_1_per_μm_eV": 4.89, "onset_above_band_gap_eV": 0.85, "onset_of_direct_absorption_at_10_per_μm_eV": 5.09, "direct_absorption_at_589_nm_per_μm": 0, "efficiency_of_an_ideal_solar_cell_0.5_μm_thick_by_direct_absorption_percent": 0.0}, "structure": {"cell": {"a": 6.957, "c": 19.044}, "sites": [["K", "3a", 0, 0, 0], ["Ag", "3a", 0, 0, 0.1921], ["Ag", "3a", 0, 0, 0.7091], ["Y", "3a", 0, 0, 0.5165], ["Cl", "9b", 0.0086, 0.3402, 0.1108], ["Cl", "9b", 0.0713, 0.7214, 0.2717]], "relaxed_in": "r²SCAN+rVV10", "starting_structure": "a calculated one from the Alexandria database"}, "ground_state": {"method": "r²SCAN+rVV10", "program": "dft", "energy_above_hull_meV_per_atom": 45, "magnetic_order": "none"}, "notes_on_the_results": {"notes": ["Every transition is moved up by 1.02 eV, which makes the least direct gap 4.08 eV, as in HSE06. The band gap in HSE06 is 4.05 eV, and without phonons nothing is absorbed between the two.", "The transition across r²SCAN+rVV10's least direct gap, at Γ, is weak: its Kane energy 2|p|²/m is 0.01 eV, as a mean over polarisations (0.02 across c and 0.00 along c). That is summed over the 2 transitions within about 0.03 eV of the lowest. The first transition at that point whose mean Kane energy is 1 eV or more lies 1.55 eV higher.", "Direct absorption that is under 1 per μm, but can still matter in a thick piece, begins at the least direct gap of 4.08 eV.", "The polarisations' onsets lie close together: their spread, from where one reaches 1 per μm to where all do, is 0.02 eV.", "Up to 11 eV, the mean ε₂, smoothed by 0.1 eV, has peaks of 3.0 at 7.5 eV and 3.9 at 9.4 eV."]}, "run_times": {"this_property": ["HSE06 single point with band energies (10 atoms, 25 k-points, bands at 3 k-points): 23 s on 16 vCPUs (Intel Xeon).", "r²SCAN+rVV10 single point with independent-particle optics (10 atoms, 4×4×4 k-mesh, 104 bands, k·p interpolation between the k-points): 52 s on 4 vCPUs (Intel Xeon).", "r²SCAN+rVV10 single point with independent-particle optics (10 atoms, 4×4×4 k-mesh, 1 k-point for the optics, 27 empty bands): 38 s on 4 vCPUs (Intel Xeon).", "Together these used 12 vCPU-minutes."]}}